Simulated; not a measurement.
{"formula": "Y2Au2Sn", "space_group": "P4_2/mnm", "property": "Bader charges", "method": {"name": "r²SCAN, with Bader's analysis of the density", "program": "our DFT code", "known_error": "In our tests on over 100 crystals, our DFT code's and VASP's mean charges of an element differed by 0.01 e in the median, and by about 0.3 e at most, in perchlorates, where our DFT code's match a calculation with all the electrons."}, "notes": ["A Bader charge is not an oxidation state: in a salt it's usually smaller, and in an alloy it also counts how the atoms share the space.", "Our own script averages the atoms' charges, and gives any maximum of the density on a bond between two like atoms of a non-metal or metalloid to those atoms.", "Electrons between the atoms, as in an electride, count as an atom's unless the density has a maximum there.", "The values leave out spin–orbit coupling."], "caution": "The crystal's structure or ground state is in some doubt; see the notes after the results.", "values": {"mean_charges_e": {"Y": 1.76, "Au": -1.51, "Sn": -0.5}, "mean_basin_volumes_Å3": {"Y": 15.5, "Au": 27.8, "Sn": 30.2}}, "structure": {"cell": {"a": 7.863, "c": 7.554}, "sites": [["Y", "4f", 0.1611, 0.1611, 0], ["Y", "4g", 0.3192, 0.6808, 0], ["Au", "8j", 0.3729, 0.3729, 0.2285], ["Sn", "4d", 0, 0.5, 0.25]], "relaxed_in": "r²SCAN", "starting_structure": "a calculated one from the Materials Project"}, "ground_state": {"method": "r²SCAN", "program": "our DFT code", "energy_above_hull_meV_per_atom": 40, "magnetic_order": "none"}, "notes_on_the_results": {"notes": ["The remaining notes are on the crystal's structure and ground state.", "Learned potentials relaxed some other structures of this formula and put them higher, and DFT didn't calculate them, so one may still be lower."]}, "run_times": {"this_property": ["Our DFT code, r²SCAN single point with Bader charges (20 atoms, 200 k-points): 17 s on 16 vCPUs (AMD EPYC)."]}}